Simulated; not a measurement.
{"fragment": "H", "formula": "H", "covered_by": "F*, 8 in the cell, or 7.1 a nm²", "face": "Mo(110)", "about": "Part of a network of reactions for the thermal atomic layer deposition of Mo on itself. The slab was cut from the crystal at rev-vdW-DF2's lattice (a = 3.149 Å), and is 6.7 Å thick, with its lowest 50% of atoms held. In rev-vdW-DF2's tests of this slab with Cl, CO and an adatom, a finer k-mesh than the energies' moved an energy of adsorption by up to 0.03 eV (1.5%), a wider cell (where the site was the same) by 0.02 eV (0.8%), and more held layers by 0.02 eV (0.9%), where the percentages are of those energies' mean size. ", "method": "Plane-wave PAW DFT in our DFT code. rev-vdW-DF2 made the structures and vibrations, from starts that learned potentials proposed, and r²SCAN+rVV10, optB88-vdW and RPBE are single points on those structures. optB88-vdW is close kin to rev-vdW-DF2, so their agreement shows little. RPBE has no dispersion, so it binds large fragments too weakly, to the slab and to each other. A star marks what is adsorbed. Energies are electronic, with no zero-point energy unless they say so. PET-MAD ran with D3 dispersion. The slab is Mo64, with its lowest 32 atoms held, in a cell of 1.12 nm² by 22.5 Å, with a dipole correction. Its k-mesh is 2×2 shifted for structures and 3×3 for energies, which are extrapolated from a Gaussian smearing of 0.2 eV. Each energy had a search for lower electronic states. rev-vdW-DF2's also tested for a magnet, and the other methods have spin only where it found one. In a bond or a structure the slab's atoms are marked (s) and the layer's (l), and z is from the slab's highest atom under the layer alone. Atoms count as bonded within 1.22 times the sum of their covalent radii plus 0.1 Å, and hollows of different stacking aren't told apart. Wavenumbers are with the slab held still, so by the reduced mass the stretch of a bond to one of its atoms is too low, by up to about half where that atom is much the lighter. The layer is held still too, so the stretch of a heavy atom's bond to one of its light atoms can be several times too low. The layer's copies are spectators, and whatever the equation names is added to them. Every structure has that same count, which stay whole on the slab but are arranged anew, and its energy is taken against the layer alone, as its own search arranged it, which needn't be the lowest way. What is added can squeeze the spectators into the rest of a small cell, which can cost more than on a wide face at this coverage. Only a metal atom that is added, bare or in a complex, may bond to spectators, and not if one of its ligands is their like. Any other bond to one counts as another species, and so as another step. Whether such a layer would form, or last at a process's temperature, isn't tested here.", "the_layer_alone_in_rev-vdW-DF2": {"copies_by_their_bonds": {"F to 2 Mo": 8}}, "known_errors": ["Against 9 binding energies of H, O and small molecules on Ru, Rh and Ir, derived from measurements, the mean absolute error was 0.33 eV (29% of the mean size) in rev-vdW-DF2, 0.49 (43%) in r²SCAN+rVV10, 0.33 (29%) in optB88-vdW and 0.29 (25%) in RPBE. In rev-vdW-DF2, all of them were too strong. RPBE's error is mostly that of NH₃ and two alkanes, which it binds too weakly or not at all. In rev-vdW-DF2, 7 differences between them of over 0.2 eV (0.61 on average) were 25% off, and 100% had the right sign. So rev-vdW-DF2 missed our pass mark (0.2 eV and 25%, with differences under 50% off and 85% right in sign). Trends between faces are barely tested. No measured case had a halogen, a precursor or a large ligand, or was on Mo or a compound.", "That check is of clean faces. Among spectators only two values were checked, water's binding among O on Ru and CO's barrier to burning among O on Rh (with 0.44 of a layer, against the measured 0.5), and the mean absolute error was 0.18 eV (20% of the mean size) in rev-vdW-DF2, 0.33 (37%) in r²SCAN+rVV10, 0.18 (21%) in optB88-vdW and 0.27 (30%) in RPBE. These are too few for a pass.", "A lower arrangement may exist. A fragment that is no step's reactant has seldom had such a start.", "Of 161 random states and tops on covered faces, a search twice as long from another seed found one lower by over 0.1 eV for 29 (18%), by 1.12 eV at most, and only a higher one for 25. It found one for 1 of the 2 that had none.", "In 14 random cases with no spin in the narrower cells, VASP's r²SCAN+rVV10 gave the saddles' heights over their two ends within 0.008 eV of this program's on average (1.0% of their mean size), and 0.04 eV at worst."], "search": "The learned potential PET-MAD relaxed 56 starts, and then 32 changes to the lowest. Another learned potential relaxed the lowest again. DFT relaxed 4 of the proposed structures.", "reaction": "0.5 H2(g) → H*", "its_energy_eV": {"covered": {"rev-vdW-DF2": -0.45, "r²SCAN+rVV10": -0.56, "optB88-vdW": -0.4, "RPBE": -0.29, "range": "0.27 eV, 64% of their mean size (0.16 eV without RPBE)", "signs": "agree"}, "clean": {"rev-vdW-DF2": -0.7, "r²SCAN+rVV10": -0.81, "optB88-vdW": -0.67, "RPBE": -0.58}}, "rise_from_the_clean_face_eV": {"rev-vdW-DF2": 0.26, "r²SCAN+rVV10": 0.25, "optB88-vdW": 0.28, "RPBE": 0.29, "range": "0.04 eV, 15% of their mean size (0.03 eV without RPBE)", "signs": "agree"}, "in_rev-vdW-DF2": {"bonded": "H to 3 Mo", "bonded_on_the_clean_face": "H to 3 Mo", "bonds_to_the_slab_Å": {"H1–Mo(s)": [1.84, 2.0, 2.14]}, "bader_charge_e": -0.37, "work_function_eV": {"the_layer_alone": 5.54, "with_it": 5.57}, "wavenumbers_cm-1": "592 856 1474", "to_the_nearest_spectators_Å": ["H1–F(l) 2.34", "H1–F(l) 2.77", "H1–F(l) 2.90"], "structure_Å": "H1 0.00 0.00 1.17; Mo(s) 0.38 1.60 0.03; Mo(s) 1.12 -0.88 0.00; Mo(s) -1.46 -1.02 0.00; F(l) -2.30 0.16 1.56; F(l) 2.55 -1.02 1.59; F(l) -0.28 2.85 1.60"}, "run_times": ["a search for a fragment's layers with the learned potential PET-MAD (90 atoms): 5,253 s on 16 vCPUs (AMD EPYC).", "anneals by molecular dynamics, and relaxations with a learned potential, and not DFT (72 atoms): 98 s on one shared H100.", "relaxations with a learned potential, and not DFT, 2 runs (72 to 73 atoms): 1 to 2 s each on one shared H100.", "rev-vdW-DF2 relaxation of a slab in our DFT code, 9 runs (72 to 73 atoms): 40 to 308 s each on 16 vCPUs (AMD EPYC, Intel Xeon).", "rev-vdW-DF2 single point on a slab in our DFT code, with a search for lower electronic states, 3 runs (72 to 73 atoms): 21 to 308 s each on 16 vCPUs (AMD EPYC).", "a search for a fragment's poses with the learned potential PET-MAD (65 atoms): 28 s on 16 vCPUs (AMD EPYC).", "a search for a fragment's poses among spectators with the learned potential PET-MAD (73 atoms): 286 s on 16 vCPUs (Intel Xeon).", "r²SCAN+rVV10 single point on a slab in our DFT code, with a search for lower electronic states, 2 runs (72 to 73 atoms): 111 to 155 s each on 16 vCPUs (AMD EPYC).", "optB88-vdW single point on a slab in our DFT code, with a search for lower electronic states, 2 runs (72 to 73 atoms): 48 to 109 s each on 16 vCPUs (AMD EPYC, Intel Xeon).", "RPBE single point on a slab in our DFT code, with a search for lower electronic states, 2 runs (72 to 73 atoms): 32 to 40 s each on 16 vCPUs (AMD EPYC).", "rev-vdW-DF2 force constants of an adsorbate by finite differences in our DFT code (73 atoms): 113 s on 16 vCPUs (Intel Xeon)."]}